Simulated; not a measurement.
{"formula": "K2BaPu2O7", "space_group": "I4/mmm", "property": "orbital make-up of the electronic states", "method": {"name": "r²SCAN+U (U = 1 eV on Pu), with Löwdin's projections of the states", "program": "dft", "known_error": "We haven't tested it with a U on an f shell, and without a U another choice of orbitals often changes a share by 10 to 60% of itself, and typically moves a centre by 0.1 eV, or by 0.3 for an early metal's d and 0.7 for a metal's p."}, "notes": ["The DFT code projects the states on free atoms' orbitals, made orthogonal by Löwdin's method, and our own script averages over energy, so counts and shares are approximate.", "A shell's centre is the mean energy of the middle 80% of its filled states, over all its element's atoms, and its marks are the means around their 10% and 90% points. Its count includes its share of the bonds, so a formally empty shell has one too.", "What a shell has below the lowest energy that is counted, as in the 2s bands of N, O and F, is left out, so its count can be short.", "Energies are from the valence-band top, and states are counted down to −12 eV, or −17 for K 3p and Ba 5p. A shell may have gaps between its marks, so its centre is a mean and needn't be a level. Weight in a distant band can pull a mark far out, and the centre too.", "The U lowers the filled states of the shell that it acts on and raises the empty ones, so these figures depend on its size.", "In reality the 5f states of Pu are much changed by spin–orbit coupling and by correlation, which are left out, so their figures are only a rough guide.", "The shares of the highest filled and the lowest empty state are means over any states that are degenerate with them. Those within 0.3 eV can differ, since a flatter band nearby can outweigh that state.", "The rest of the states lies in shells that aren't named, such as most elements' outer s, or in no orbital, as between the atoms. Most metals' empty p shells aren't projected on, so their neighbours' counts and shares take in part of that weight.", "The empty d shell of Ba is projected on for the shares, and not for the counts.", "The d shells of Ba and Pu are wide enough to take in part of the neighbours' states, so their weight in the filled states can be too high.", "These states are calculated without spin–orbit coupling, which would split Ba 5p.", "The remaining notes are on the crystal's structure and ground state.", "r²SCAN+U can choose the wrong magnetic order, or give one to a crystal that really has none."], "caution": "The crystal's structure or ground state is in some doubt; see the notes after the results.", "structure": {"cell": {"a": 4.342, "c": 21.909}, "sites": [["K", "4e", 0, 0, 0.1913], ["Ba", "2a", 0, 0, 0], ["Pu", "4e", 0, 0, 0.4012], ["O", "2b", 0, 0, 0.5], ["O", "4e", 0, 0, 0.3117], ["O", "8g", 0, 0.5, 0.0904]], "relaxed_in": "r²SCAN+U (U = 1 eV on Pu)", "starting_structure": "a calculated one from the Alexandria database"}, "values": {"filled_shells": {"K 3p": {"electrons_per_atom": 6.0, "centre_eV": -12.65, "lower_mark_eV": -12.7, "upper_mark_eV": -12.6}, "Ba 5p": {"electrons_per_atom": 5.9, "centre_eV": -11.43, "lower_mark_eV": -11.5, "upper_mark_eV": -10.5}, "Pu 6d": {"electrons_per_atom": 1.6, "centre_eV": -3.31, "lower_mark_eV": -4.8, "upper_mark_eV": -2.0}, "Pu 5f": {"electrons_per_atom": 4.7, "centre_eV": -1.77, "lower_mark_eV": -3.1, "upper_mark_eV": -0.3}, "O 2p": {"electrons_per_atom": 4.8, "centre_eV": -2.36, "lower_mark_eV": -3.9, "upper_mark_eV": -0.9}}, "shares_within_0.3_eV_of_the_valence_band_top_percent": {"Pu 5f": 50, "O 2p": 44, "Pu 6d": 1, "Ba 5d": 1, "the rest": 3}, "shares_within_0.3_eV_of_the_conduction_band_bottom_percent": {"Pu 5f": 87, "O 2p": 9, "Pu 6d": 1, "the rest": 3}, "shares_of_the_highest_filled_state_percent": {"O 2p": 50, "Pu 5f": 47, "Pu 6d": 1, "the rest": 3}, "shares_of_the_lowest_empty_state_percent": {"Pu 5f": 95, "O 2p": 2, "Ba 5d": 1, "the rest": 2}}, "ground_state": {"method": "r²SCAN+U", "program": "dft", "energy_above_hull_meV_per_atom": 6, "magnetic_order": "antiferromagnetic"}, "notes_on_the_results": {"notes": ["The highest energy at which K 3p holds most of the states is −12.53 eV, and the next band begins 0.90 eV above that. The highest energy at which Ba 5p holds most of the states is −11.23 eV, and the next band begins 6.80 eV above that.", "The remaining notes are on the crystal's structure and ground state.", "The ground state's moments on plutonium are the spins alone, without the orbital moments that spin–orbit coupling brings. The real moments on plutonium, and their order, may be quite different, or they may vanish.", "An order of the f orbitals shifts atoms by up to 0.08 Å, which is averaged out in the structure that is given.", "The electrons with a U may settle in several states, and this is the lowest that a search found in this cell."]}, "run_times": {"this_property": ["r²SCAN+U single point with density of states, 2 runs (48 atoms, 5×5×5 k-mesh, 10×10×10 k-mesh for the density of states, spin-polarised): 27 to 30 min each on 16 vCPUs (Intel Xeon).", "Of these, the runs added for the analysis of the shells (methods run: r²SCAN+U) used 8.1 vCPU-hours.", "Of these, the runs added for the analysis of the band edges (methods run: r²SCAN+U) used 7.2 vCPU-hours.", "A calculation may also rest on runs that weren't added for it."]}}